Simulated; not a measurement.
{"step": "BH3* → BH2* + H*", "face": "Pt(111)", "about": "Part of a network of reactions for the thermal atomic layer deposition of Pt on itself. The slab was cut from the crystal at rev-vdW-DF2's lattice (a = 3.954 Å), and is 6.8 Å thick, with its lowest 50% of atoms held. In rev-vdW-DF2's tests of this slab with Cl, CO and an adatom, a finer k-mesh than the energies' moved an energy of adsorption by up to 0.02 eV (1.5%), a wider cell (where the site was the same) by 0.03 eV (1.7%), and more held layers by 0.04 eV (2.7%), where the percentages are of those energies' mean size.", "method": "Plane-wave PAW DFT in our DFT code. rev-vdW-DF2 made the structures and vibrations, from starts that learned potentials proposed, and r²SCAN+rVV10, optB88-vdW and RPBE are single points on those structures. optB88-vdW is close kin to rev-vdW-DF2, so their agreement shows little, and RPBE has no dispersion, so it binds large fragments too weakly. A star marks what is adsorbed. Each fragment is alone in its cell on a clean face, where a film that grows is crowded and rough. Energies are electronic, with no zero-point energy unless they say so. The slab is Pt76, with its lowest 38 atoms held, in a cell of 1.29 nm² by 22.5 Å, with a dipole correction. Its k-mesh is 2×2 shifted for structures and 3×3 shifted for energies, which are extrapolated from a Gaussian smearing of 0.2 eV. Each energy had a search for lower electronic states. rev-vdW-DF2's also tested for a magnet, and the other methods have spin only where it found one. Wavenumbers are with the slab held still, so by the reduced mass the stretch of a bond to one of its atoms is too low, by up to about half where that atom is much the lighter. Reactants and products are each at their lowest found, and apart, from runs that aren't among those timed here. Free molecules and solids were relaxed in rev-vdW-DF2 too, in cells and meshes of their own, and each method has one cutoff for them and the slab. Atoms count as bonded within 1.22 times the sum of their covalent radii plus 0.1 Å, and hollows of different stacking aren't told apart.", "search": "The learned potential PET-MAD began 18 scans and 40 guesses with the bonds half made, and refined the lowest, which it also tried at 24 other places. Another learned potential climbed from 32 copies of the lowest tops. DFT tried 2 of the lowest paths, and a lower one may exist. Moves between sites and conformers are taken to be faster than the step. One calculator jumped between all these structures, which is the likely cause of any warning on its trajectory's energy.", "known_errors": ["Against 15 barriers of small molecules on Ru, Rh, Ir and NiAl, derived from measurements (three are those of functionals that match molecular beams, one of them RPBE), the mean absolute error was 0.41 eV (46% of the mean size) in rev-vdW-DF2, 0.50 (55%) in r²SCAN+rVV10, 0.35 (39%) in optB88-vdW and 0.16 (18%) in RPBE. On average rev-vdW-DF2 put the 7 from the gas 0.56 eV (77%) too low, the 5 splittings on the surface 0.29 eV (31%) too low and the 3 recombinations 0.28 eV (22%) too high. In rev-vdW-DF2, 29 differences between them of over 0.2 eV (0.87 on average) were 58% off, and 86% had the right sign. So rev-vdW-DF2 missed our pass mark (0.2 eV and 25%, with differences under 50% off and 85% right in sign). RPBE met it. Trends between faces are barely tested. No measured case had a halogen, a precursor or a large ligand, or was on Mo or a silicide.", "A random 162 steps were searched again on PET-MAD alone, about three times as hard and from another seed. In rev-vdW-DF2 its top was over 0.1 eV lower (about 14% of a typical barrier) in 24, and that much higher in 11. Only 10 of the lower ones were converged saddles that lead to the products, and those were at most 0.5 eV lower.", "As a test of the program alone, VASP made r²SCAN+rVV10 single points on the same structures for 1099 steps of smaller fragments without spin. Its barriers differed from our DFT code's by a mean 0.004 eV (0.6% of their mean size), and by at most 0.03."], "outcome": "The top is a saddle that was converged on DFT's forces, with a negative curvature along its mode. DFT relaxations from its two sides gave the structures before and after it. Those could stop at 0.05 eV/Å, so either may be a shelf and no true minimum. The saddle's mode hardly changes the reacting B–H distance, so it's mainly another motion, such as a turn, a slide or an approach to the slab.", "top_above_the_reactants_eV": {"rev-vdW-DF2": 0.01, "r²SCAN+rVV10": 0.03, "optB88-vdW": 0.0, "RPBE": 0.0, "range": "0.03 eV, of values near zero (0.03 eV without RPBE)"}, "top_above_the_free_molecule_eV": {"rev-vdW-DF2": -2.37, "r²SCAN+rVV10": -2.79, "optB88-vdW": -2.08, "RPBE": -1.69, "range": "1.10 eV, 49% of their mean size (0.71 eV without RPBE)", "signs": "agree"}, "reaction_energy_eV": {"rev-vdW-DF2": -0.15, "r²SCAN+rVV10": -0.21, "optB88-vdW": -0.13, "RPBE": -0.12, "range": "0.09 eV, 59% of their mean size (0.08 eV without RPBE)", "signs": "agree"}, "rates": {"about": "By transition-state theory, at kT/h over the highest in free energy of the top and the two sides, with no tunnelling, diffusion or count of equivalent paths. Where two fragments meet, a constant is per site, and is to be multiplied by both coverages. The adsorbate's atoms vibrate harmonically on a rigid slab, with imaginary modes and those under 50 cm⁻¹ raised to that, which understates the entropy of what is loosely bound.", "°C": [200, 300, 400], "forward": {"rev-vdW-DF2_zero_point_change_to_the_top_eV": -0.02, "rev-vdW-DF2_prefactor_over_the_top_at_300_°C_per_s": "8.8e+12", "log10_rate_constant_per_s": {"rev-vdW-DF2": [12.9, 13.0, 13.0], "r²SCAN+rVV10": [12.7, 12.8, 12.9], "optB88-vdW": [13.0, 13.1, 13.1], "RPBE": [13.0, 13.1, 13.1], "range": [0.3, 0.3, 0.2], "range_without_RPBE": [0.3, 0.3, 0.2]}}, "backward": {"rev-vdW-DF2_zero_point_change_to_the_top_eV": 0.06, "rev-vdW-DF2_prefactor_over_the_top_at_300_°C_per_s": "6.5e+12", "log10_rate_constant_per_s": {"rev-vdW-DF2": [10.4, 10.8, 11.1], "r²SCAN+rVV10": [9.5, 10.1, 10.5], "optB88-vdW": [10.7, 11.1, 11.4], "RPBE": [10.8, 11.2, 11.5], "range": [1.3, 1.1, 1.0], "range_without_RPBE": [1.2, 1.0, 0.9]}}, "from_the_gas": {"about": "Of an ideal gas that is trapped at every collision, and then either leaves or takes this step, on 15 sites a nm².", "collisions_per_site_and_s_at_10_Pa": [22000.0, 20000.0, 18000.0], "log10_chance_per_collision": {"rev-vdW-DF2": [0.0, 0.0, 0.0], "r²SCAN+rVV10": [0.0, 0.0, 0.0], "optB88-vdW": [0.0, 0.0, 0.0], "RPBE": [0.0, 0.0, 0.0], "range": [0.0, 0.0, 0.0], "range_without_RPBE": [0.0, 0.0, 0.0]}}}, "in_rev-vdW-DF2": {"apart": {"BH3*": "B to 3 Pt; H to 1 Pt (×3)", "BH2*": "B to 3 Pt; H to 1 Pt (×2)", "H*": "H to 3 Pt"}, "along_the_path": {"before": {"eV_against_the_top_on_the_structures_mesh": -0.01, "parting_B1–H2_Å": 1.34, "bonded": "B to 3 Pt; H to 1 Pt (×3)"}, "top": {"eV_against_the_top_on_the_structures_mesh": 0.0, "parting_B1–H2_Å": 1.38, "bonded": "B to 3 Pt; H to 1 Pt (×2)"}, "after": {"eV_against_the_top_on_the_structures_mesh": -0.55, "parting_B1–H2_Å": 2.3, "bonded": "B to 3 Pt; H to 1 Pt (×2)"}}, "at_the_top": {"bonds_to_the_slab_Å": {"B1–Pt(s)": [2.13, 2.14, 2.15], "H2–Pt(s)": [1.73], "H3–Pt(s)": [1.74]}, "own_bonds_Å": {"B1–H2": 1.38, "B1–H3": 1.38, "B1–H4": 1.26}, "bader_charge_e": 0.18, "bader_charges_e": {"B1": 1.03, "H2": -0.24, "H3": -0.24, "H4": -0.38}, "work_function_eV": {"clean": 5.95, "with_it": 5.69}, "d_band_centre_of_the_bonded_atoms_when_clean_eV": -2.18, "largest_move_of_a_slab_atom_Å": 0.15, "wavenumbers_cm-1": "423i 392 403 432 545 658 699 931 1132 1684 1700 2118", "structure_Å": "B1 0.00 0.00 1.32; H2 1.30 0.20 1.76; H3 -0.74 1.08 1.76; H4 -0.43 -1.00 1.97; Pt(s) -0.67 -1.57 0.05; Pt(s) -1.03 1.41 0.08; Pt(s) 1.73 0.22 0.08"}}, "notes": ["Past the top further bonds part, to give BH* + 2 H*, so the path doesn't end at the equation's products, and any backward rate follows only from detailed balance.", "No barrier was sought between the gas and its adsorbed state."], "run_times": ["a search for a fragment's poses with the learned potential PET-MAD (80 atoms): 142 s on 16 vCPUs (AMD EPYC).", "a search for a step's saddles with the learned potential PET-MAD (80 atoms): 665 s on 16 vCPUs (Intel Xeon).", "rev-vdW-DF2 search for a saddle and its ends in our DFT code, with the learned potential PET-MAD choosing the steps (80 atoms): 1,388 s on 16 vCPUs (Intel Xeon).", "rev-vdW-DF2 relaxation of a slab in our DFT code (76 atoms): 85 s on 16 vCPUs (Intel Xeon).", "rev-vdW-DF2 single point on a slab in our DFT code, with a search for lower electronic states, 3 runs (76 to 80 atoms): 46 to 482 s each on 16 vCPUs (AMD EPYC, Intel Xeon).", "r²SCAN+rVV10 single point on a slab in our DFT code, with a search for lower electronic states, 2 runs (76 to 80 atoms): 208 to 213 s each on 16 vCPUs (AMD EPYC).", "optB88-vdW single point on a slab in our DFT code, with a search for lower electronic states, 2 runs (76 to 80 atoms): 71 to 108 s each on 16 vCPUs (AMD EPYC, Intel Xeon).", "RPBE single point on a slab in our DFT code, with a search for lower electronic states, 2 runs (76 to 80 atoms): 78 to 109 s each on 16 vCPUs (AMD EPYC, Intel Xeon).", "searches for saddles and their ends with a learned potential, and not DFT (80 atoms): 14 s on one shared H100.", "rev-vdW-DF2 force constants of an adsorbate by finite differences in our DFT code (80 atoms): 648 s on 16 vCPUs (Intel Xeon)."]}